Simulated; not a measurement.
{"formula": "C10H10Br2CdN2S2", "space_group": "Fdd2", "property": "band gap", "method": {"name": "HSE06, without phonons or spin–orbit coupling, but for the values that name the coupling", "program": "dft", "known_error": ""}, "notes": ["Coordinates of k are in the reciprocal axes of the conventional cell."], "structure": {"cell": {"a": 12.939, "b": 28.383, "c": 7.822}, "sites": [["N", "16b", 0.0526, 0.14, 0], ["H", "16b", -0.0003, 0.1614, 0.0599], ["H", "16b", -0.0195, 0.4006, 0.0223], ["H", "16b", -0.0055, 0.3124, 0.0442], ["H", "16b", 0.1107, 0.0264, 0.948], ["H", "16b", 0.1297, 0.199, 0.9143], ["Cd", "8a", 0, 0, 0.2686], ["C", "16b", 0.0405, 0.0926, 0.0148], ["C", "16b", 0.044, 0.384, 0.0892], ["C", "16b", 0.0521, 0.3349, 0.1023], ["C", "16b", 0.1168, 0.0644, 0.9389], ["C", "16b", 0.1313, 0.1608, 0.9161], ["S", "16b", 0.068, 0.4275, 0.6181], ["Br", "16b", 0.0879, 0.2762, 0.6956]], "relaxed_in": "r²SCAN+rVV10", "starting_structure": "a measured one from the Crystallography Open Database"}, "values": {"band_gap_eV": 3.56, "gap_type": "indirect", "valence_top_at": "zone-boundary point k = (0.5, 0.5, 0.5)", "conduction_bottom_at": "Γ", "least_direct_gap_eV": 3.6, "least_direct_gap_at": "Γ", "band_gap_with_spin_orbit_eV": 3.55}, "ground_state": {"method": "r²SCAN+rVV10", "program": "dft", "energy_above_hull_meV_per_atom": 198, "band_gap_eV": 2.83, "magnetic_order": "none"}, "notes_on_the_results": {"notes": ["The gap with spin–orbit coupling is HSE06's, less the 0.01 eV that the coupling takes from the gap in r²SCAN on this structure."]}, "run_times": {"this_property": ["HSE06 single point with band energies (54 atoms, 15 k-points, bands at 5 k-points): 73 s on 32 vCPUs (Intel Xeon).", "r²SCAN single point (54 atoms, 15 k-points): 47 s on 4 vCPUs (Intel Xeon).", "r²SCAN single point (54 atoms, 75 k-points): 17 s on 16 vCPUs (AMD EPYC).", "r²SCAN single point with band energies, 3 runs (54 atoms, 15 k-points): from 30 s (bands at 15 k-points) to 44 s (bands at 22 k-points) on 16 vCPUs (Intel Xeon), summing to 1.9 min.", "r²SCAN+SOC single point with band energies (54 atoms, 15 k-points, with a search for the band edges over many further k-points): 4.1 min on 16 vCPUs (Intel Xeon).", "Together these used 2.4 vCPU-hours.", "Of these, the runs added for a study of the band edges with spin–orbit coupling (methods run: r²SCAN, r²SCAN+SOC) used 1.7 vCPU-hours.", "A calculation may also rest on runs that weren't added for it."]}}